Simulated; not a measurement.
{"formula": "Cs3KCu2P2", "space_group": "Pm", "property": "spin–orbit splittings at the band edges", "method": {"name": "r²SCAN with spin–orbit coupling", "program": "dft", "known_error": "In our tests on 11 semiconductors with no atom heavier than tellurium, r²SCAN's split-off energies were typically 5% under the measured ones (in Carrier and Wei, arXiv:cond-mat/0403409), while its gaps are usually too narrow, and its spin splittings have had only one test against measurement (Sakano et al., arXiv:1205.3005)."}, "notes": ["The bands, and so the gap, were made self-consistent with spin–orbit coupling, with no atom moved.", "Coordinates of k are in the reciprocal axes of the conventional cell."], "caution": "The crystal's structure or ground state is in some doubt; see the notes after the results.", "structure": {"cell": {"a": 6.188, "b": 6.039, "c": 6.971, "beta": 110.73}, "sites": [["Cs", "1a", 0, 0, 0], ["Cs", "1a", 0.3566, 0, 0.6801], ["Cs", "1b", 0.1039, 0.5, 0.3447], ["K", "1b", 0.7621, 0.5, 0.6584], ["Cu", "2c", 0.5543, 0.2451, 0.1825], ["P", "1a", 0.752, 0, 0.4148], ["P", "1b", 0.3843, 0.5, 0.9474]], "relaxed_in": "r²SCAN+rVV10", "starting_structure": "a calculated one from the Open Quantum Materials Database"}, "values": {"r²SCAN_gap_without_the_coupling_eV": 0.95, "r²SCAN_gap_with_the_coupling_eV": 0.95, "valence_top_at": "Γ", "conduction_bottom_at": "zone-boundary point k = (0, 0, 0.5)", "valence_spin_splitting_meV": 0, "valence_spin_splitting_coefficient_α_eV_Å": 0.06, "conduction_spin_splitting_meV": 0, "conduction_spin_splitting_coefficient_α_eV_Å": "under 0.05"}, "ground_state": {"method": "r²SCAN+rVV10", "program": "dft", "energy_above_hull_meV_per_atom": 13, "magnetic_order": "none"}, "notes_on_the_results": {"notes": ["Without the coupling, neither edge is a threefold level that lies clear of the other bands, so no split-off energy is given.", "Spins at the valence edge: the band's two branches lie within 1 meV of each other. Near Γ they part by 2αk, with a linear coefficient α of 0.06 eV Å roughly along [3 0 2], under 0.05 along [0 1 0], and next to nothing at right angles to both. The spins mix Rashba's pattern with Dresselhaus's. Their component along any one axis makes up at most 84% of their squared length, with each direction of k weighted by its splitting squared. Rashba's pattern makes up 56% of the spins' squared length, with the same weights.", "Spins at the conduction edge: the band's two branches lie within 1 meV of each other. Near the zone-boundary point k = (0, 0, 0.5) they have no splitting that is linear in k, or one with a coefficient under 0.05 eV Å. The fit gives about 0.014, which is too small to be resolved here.", "The remaining notes are on the crystal's structure and ground state.", "The crystal's relaxation moved far from the starting structure.", "At its size, the gap in r²SCAN+rVV10 is typically 20 to 40% too narrow, by our tests, and can be under half the real one."]}, "run_times": {"this_property": ["r²SCAN single point, 2 runs (8 atoms): 12 s (36 k-points) and 30 s (160 k-points) on 4 vCPUs (Intel Xeon).", "r²SCAN single point with band energies (8 atoms, 36 k-points, bands at 114 k-points): 6 s on 16 vCPUs (AMD EPYC).", "r²SCAN single point with band energies (8 atoms, 36 k-points, bands at 21 k-points): 19 s on 4 vCPUs (Intel Xeon).", "r²SCAN+SOC single point with band energies (8 atoms, 36 k-points, with a search for the band edges over many further k-points): 48 s on 16 vCPUs (Intel Xeon).", "Together these used 18 vCPU-minutes."]}}